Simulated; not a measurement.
{"series": "Core levels after adsorption of the hydrides of group 15 on bare Ir(111)", "what_changes": "the element", "about": "These values are gathered from the members' own records, and the series may have further members that aren't given here. A pair of members is compared in the methods that have both. The methods disagree on it if two put it in opposite orders, each by more than any stated margin, and it's otherwise too close to tell if one is within that margin. Signs are counted likewise. A percentage is null where the mean size is within the margin. Agreement between methods doesn't show that they're right.", "quantities": [{"quantity": "shift of the named atom's line from the free molecule's, in eV", "methods_and_checks": ["Plane-wave PAW DFT in VASP 6.6.1, as the difference of total energies with and without a core hole, corrected on a surface for the hole's periodic images. Each functional takes the same structure, which r²SCAN+rVV10 in our DFT code relaxed, mostly from a learned potential's proposal. Each element's binding energies are tied to one measured line, so the functionals' agreement on their size shows little, and it's their changes between members that test them. The runs have a frozen core, and on our test molecules r²SCAN's 2p shifts of Al, Si, P and S were on average 6 to 7% larger than all-electron PySCF's, by up to 0.6 eV, and some metals' were off by as large a share or more. A small shift whose initial- and final-state parts nearly cancel can be off by a larger one. A member with unlike atoms of an element gives the sort that its note names. Unless the quantity names an element, that atom can be of another element from one member to the next, as the one that binds comes first. Outside metals each face has its own zero, its vacuum level, so a change of binding energy between faces includes that of their potentials, and spectra wouldn't show it as it stands. Members can differ in their site and coverage, and their own records have the known errors."], "members": [{"member": "NH3", "note": "1s of N in NH3, bonded to 3 H, and to Ir of the surface; counted from free NH3's N bonded to 3 H", "r²SCAN": 0.15, "RPBE": -0.05, "PBEsol": 0.19}, {"member": "PH3", "note": "2p3/2 of P in PH3, bonded to 3 H, and to Ir of the surface; counted from free PH3's P bonded to 3 H; its sort is unchecked against measurements", "r²SCAN": -0.62, "RPBE": -0.85, "PBEsol": -0.66}, {"member": "AsH3", "note": "3d5/2 of As in AsH3, bonded to 3 H, and to Ir of the surface; counted from free AsH3's As bonded to 3 H; its sort is unchecked against measurements", "r²SCAN": -0.76, "RPBE": -0.97, "PBEsol": -0.76}], "agreement": {"margin": 0.1, "all methods": {"on_each_member's_sign": {"agree": 2, "disagree": 0, "too_close_to_tell": 1}, "on_each_pair's_order": {"agree": 2, "disagree": 0, "too_close_to_tell": 1}}, "RPBE against r²SCAN": {"on_each_member's_sign": {"agree": 2, "disagree": 0, "too_close_to_tell": 1}, "on_each_pair's_order": {"agree": 3, "disagree": 0}, "mean_difference": -0.213, "mean_absolute_difference_as_percent_of_the_mean_size": 41.8, "mean_absolute_difference_in_changes_between_members_as_percent_of_their_mean_size": 3.3}, "PBEsol against r²SCAN": {"on_each_member's_sign": {"agree": 3, "disagree": 0}, "on_each_pair's_order": {"agree": 2, "disagree": 0, "too_close_to_tell": 1}, "mean_difference": 0.0, "mean_absolute_difference_as_percent_of_the_mean_size": 5.2, "mean_absolute_difference_in_changes_between_members_as_percent_of_their_mean_size": 8.8}}}, {"quantity": "shift from the substrate's own line, of a surface atom that the species has changed, in eV", "methods_and_checks": ["Plane-wave PAW DFT in VASP 6.6.1, as the difference of total energies with and without a core hole, corrected on a surface for the hole's periodic images. Each functional takes the same structure, which r²SCAN+rVV10 in our DFT code relaxed, mostly from a learned potential's proposal. Each element's binding energies are tied to one measured line, so the functionals' agreement on their size shows little, and it's their changes between members that test them. The runs have a frozen core, and on our test molecules r²SCAN's 2p shifts of Al, Si, P and S were on average 6 to 7% larger than all-electron PySCF's, by up to 0.6 eV, and some metals' were off by as large a share or more. A small shift whose initial- and final-state parts nearly cancel can be off by a larger one. A member with unlike atoms of an element gives the sort that its note names. Unless the quantity names an element, that atom can be of another element from one member to the next, as the one that binds comes first. Outside metals each face has its own zero, its vacuum level, so a change of binding energy between faces includes that of their potentials, and spectra wouldn't show it as it stands. Members can differ in their site and coverage, and their own records have the known errors."], "members": [{"member": "NH3", "note": "4f7/2 of surface Ir bonded to 9 Ir, and to N of the species", "r²SCAN": -0.07, "RPBE": -0.09, "PBEsol": -0.08}, {"member": "PH3", "note": "4f7/2 of surface Ir bonded to 9 Ir, and to P of the species; its sort is unchecked against measurements", "r²SCAN": -0.08, "RPBE": -0.1, "PBEsol": -0.12}, {"member": "AsH3", "note": "4f7/2 of surface Ir bonded to 9 Ir, and to As of the species; its sort is unchecked against measurements", "r²SCAN": -0.12, "RPBE": -0.13, "PBEsol": -0.15}], "agreement": {"margin": 0.1, "all methods": {"on_each_member's_sign": {"agree": 1, "disagree": 0, "too_close_to_tell": 2}, "on_each_pair's_order": {"agree": 0, "disagree": 0, "too_close_to_tell": 3}}, "RPBE against r²SCAN": {"on_each_member's_sign": {"agree": 1, "disagree": 0, "too_close_to_tell": 2}, "on_each_pair's_order": {"agree": 0, "disagree": 0, "too_close_to_tell": 3}, "mean_difference": -0.0167, "mean_absolute_difference_as_percent_of_the_mean_size": null, "mean_absolute_difference_in_changes_between_members_as_percent_of_their_mean_size": null}, "PBEsol against r²SCAN": {"on_each_member's_sign": {"agree": 1, "disagree": 0, "too_close_to_tell": 2}, "on_each_pair's_order": {"agree": 0, "disagree": 0, "too_close_to_tell": 3}, "mean_difference": -0.0267, "mean_absolute_difference_as_percent_of_the_mean_size": null, "mean_absolute_difference_in_changes_between_members_as_percent_of_their_mean_size": null}}}]}